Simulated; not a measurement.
{"formula": "Sc3RhPdPtGa3", "space_group": "P-6", "property": "electric field gradients and quadrupole couplings", "method": {"name": "r²SCAN", "program": "our DFT code", "known_error": "These runs use's own PAW data, which differ from the ground state's."}, "notes": ["The gradients are for atoms at rest. Vzz is the tensor's principal value of largest size. A coupling is the size of eQVzz/h, for the isotope's tabulated quadrupole moment Q (Stone, IAEA, INDC(NDS)-0833, 2021).", "Spin–orbit coupling is left out, which can move the gradients at and beside Pt. In our tests it moved some heavy elements' by next to nothing, and Bi's in Bi₂Se₃ by over half.", "We haven't compared a gradient at Pt with measurement, so the known error doesn't cover it."], "caution": "Some of these results are doubtful; see the notes after them.", "values": {"sites": {"Sc": {"Vzz_1e21_V_per_m2": -1.1, "asymmetry": 0.95, "isotope": "45Sc", "quadrupole_coupling_size_MHz": 5.84, "highest_NQR_line_MHz": 1.13}, "Rh": {"Vzz_1e21_V_per_m2": 8.28, "asymmetry": 0.0}, "Pd": {"Vzz_1e21_V_per_m2": 15.8, "asymmetry": 0.0, "isotope": "105Pd", "quadrupole_coupling_size_MHz": 251, "highest_NQR_line_MHz": 75.4}, "Pt": {"Vzz_1e21_V_per_m2": 41.9, "asymmetry": 0.0, "Vzz_axis": "along c"}, "Ga": {"Vzz_1e21_V_per_m2": 4.74, "asymmetry": 0.14, "isotope": "69Ga", "quadrupole_coupling_size_MHz": 19.6, "highest_NQR_line_MHz": 9.83}}}, "structure": {"cell": {"a": 7.286, "c": 3.319}, "sites": [["Sc", "3j", 0.3921, 0.0036, 0], ["Rh", "1a", 0, 0, 0], ["Pd", "1d", "1/3", "2/3", 0.5], ["Pt", "1f", "2/3", "1/3", 0.5], ["Ga", "3k", 0.0025, 0.7278, 0.5]], "relaxed_in": "r²SCAN", "starting_structure": "a calculated one from the Open Quantum Materials Database"}, "ground_state": {"method": "r²SCAN", "program": "our DFT code", "energy_above_hull_meV_per_atom": 10, "magnetic_order": "none"}, "notes_on_the_results": {"notes": ["By Löwdin's projections in our DFT code, Pt's d orbitals hold 8.98 electrons, and dxy + dx²−y² − (dxz + dyz)/2 − dz² is −0.06, with z along the axis of Vzz. These counts move charge from anions to cations, so they compare only between sites with like neighbours, and to about 0.03 electron. A positive imbalance makes Vzz more positive, but uneven p orbitals, which aren't counted, often outweigh it.", "The gradient at Pd and Pt is what is left of large parts that cancel. In our repeats of gradients over 0.3 × 10²¹ V/m² that passed our other checks, our DFT code's and VASP's sizes differed by over a quarter at 3 of 36 sites of Pd.", "At Sc, Rh, Pd and Ga, a coarser mesh of k-points may change the gradient by up to a quarter, or by 0.04 × 10²¹ V/m² where it is small.", "Where the asymmetry is near 1, Vzz's sign and axis say little."]}, "run_times": {"this_property": ["Our DFT code, r²SCAN single point with electric field gradients (9 atoms, 3,025 k-points): 3.5 min on 4 vCPUs (Intel Xeon).", "Our DFT code, r²SCAN single point with electric field gradients on a coarser k-mesh as a check (9 atoms, 1,425 k-points): 77 s on 4 vCPUs (Intel Xeon).", "Our DFT code, r²SCAN single point (9 atoms, 735 k-points): 40 s on 4 vCPUs (AMD EPYC).", "Together these used 22 vCPU-minutes."]}}